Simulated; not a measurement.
{"formula": "UB12", "space_group": "Fm-3m", "property": "surface energy and work function", "of": {"face": "(1 0 0)", "terminations": ["UB4, with 4 B at 1.26 Å beneath it as cut", "4 B, with 4 B at 1.20 Å beneath it as cut"]}, "method": {"name": "r²SCAN on a slab", "program": "dft", "known_error": "In our r²SCAN tests on four faces of Fe and Ni, work functions were 0.25 to 1.0 eV too low, and Fe's mean surface energy matched measurement; other magnets' are untested."}, "notes": ["The slab was started in the crystal's magnetic order, and no other was tried at the face.", "Its f electrons can settle in other orbitals than the crystal's, which isn't checked directly. In our tests that moved a metal's surface energy by about 0.1 J/m², and made an oxide's far too high.", "The surface stress is rough: in our test on one face of a metal, it went from 0.8 to 1.9 N/m with the mesh and the thickness.", "The moments are sizes, for each element's outermost atoms, however deep those lie. Each is within a sphere whose radius is about 0.4 of its atom's shortest bond, so a change in that bond at the face changes the value by that alone.", "The cut breaks 28.8 B–B (1.79 Å) and 28.8 U–B (2.77 Å) bonds per nm², for the two new faces together.", "The slab's two sides differ, so its energy and stress are their means, and any pair of numbers is in the order of the terminations.", "The slab is bare and stoichiometric. A learned potential (PET-OMat) chose its cut and starting positions, from which r²SCAN relaxed it, with its middle held. A reconstruction may have been missed, and no other thickness was tried.", "The values leave out spin–orbit coupling.", "The remaining notes are on the crystal's structure and ground state.", "A partly filled 5f shell has several states in r²SCAN, and a calculation can end in one that is up to 0.1 eV per atom above the lowest, with another gap and another ranking of the magnetic orders. In our tests, r²SCAN's volumes for metals with moments on uranium ran from 4% too small to 7% too large.", "DFT can miss strong correlation in the 5f bands of uranium, so the real states at the Fermi level may be quite different."], "caution": "Some of these results are doubtful; see the notes after them.", "structure": {"cell": {"a": 7.449}, "sites": [["U", "4a", 0, 0, 0], ["B", "48i", 0.5, 0.1696, 0.1696]], "relaxed_in": "r²SCAN", "starting_structure": "a measured one from the Crystallography Open Database", "slab": {"atoms": 78, "thickness_A": 11.2, "surface_cell": {"a": 5.27, "b": 10.53, "gamma": 90.0}}}, "values": {"mean_surface_energy_J_per_m2": 3.06, "work_function_eV": [3.78, 5.33], "mean_tensile_surface_stress_averaged_over_directions_N_per_m": 1.7, "outer_atoms_move_out_from_slab_middle_A": [{"B": {"least": -0.23, "greatest": 0.05}, "U": -0.12}, {"B": -0.1}], "moment_within_spheres_of_topmost_atoms_μB": [{"U": 1.71}, {"U": 1.36}], "their_moment_within_spheres_in_the_crystal_μB": [{"U": 0.92}, {"U": 0.92}]}, "measured": ["Measured on UB12 (Fm-3m): work function 2.96 eV (298 K).", "Measured on UB12 (Fm-3m): work function 2.89 eV (thermionic emission)."], "ground_state": {"method": "r²SCAN", "program": "dft", "energy_above_hull_meV_per_atom": 0, "magnetic_order": "antiferromagnetic"}, "notes_on_the_results": {"notes": ["Those differ slightly, which adds to the error of any difference between the runs, and can by itself fail a check.", "Relaxing forms new B–B bonds of 1.68 Å in place of severed ones.", "The remaining notes are on the crystal's structure and ground state.", "The ground state's moments on uranium are the spins alone, without the orbital moments that spin–orbit coupling brings. The real moments on uranium, and their order, may be quite different, and in many such metals they vanish.", "Only some starts reach its moments, and DFT often gives such a metal moments that the real one lacks, so this one's may not be real.", "Spin–orbit coupling takes the ground state's density of states at the Fermi level from 0.24 to 0.30 per eV per atom.", "Spin–orbit coupling takes the ground state's largest spin moment from 0.92 to 0.44 μB."]}, "run_times": {"this_property": ["The learned potential PET-OMat, first guess at the structure, which DFT may not use (26 atoms): 12 s on 4 vCPUs (AMD EPYC).", "The learned potential PET-OMat, screening and relaxations of candidate slabs, 5 runs: from 10 s (at most 96 atoms) to 5.0 min (at most 200 atoms, 3 faces) on 16 vCPUs (AMD EPYC), summing to 13 min.", "r²SCAN relaxation in a fixed cell, 5 runs (spin-polarised, cell with vacuum): from 51 s (52 atoms, 49 k-points, 6 steps) to 20 min (104 atoms, 16 k-points, 15 steps) on 16 vCPUs, summing to 35 min.", "r²SCAN single point, 5 runs (spin-polarised): from 44 s (52 atoms, 121 k-points, cell with vacuum) to 3.1 min (78 atoms, 66 k-points, cell with vacuum) on 16 vCPUs (AMD EPYC), summing to 9.8 min.", "r²SCAN single point (26 atoms, 968 k-points, spin-polarised): 4.1 min on 4 vCPUs (Intel Xeon Platinum 8488C).", "r²SCAN single point, 2 runs (104 atoms, 36 k-points, spin-polarised, cell with vacuum): 40 to 51 min each on 16 vCPUs (AMD EPYC).", "Together these used 40 vCPU-hours.", "These runs were for 5 cuts of its faces together."]}}